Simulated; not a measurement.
{"formula": "LiPbBrF2", "space_group": "Cmcm", "property": "spin–orbit splittings at the band edges", "method": {"name": "r²SCAN with spin–orbit coupling", "program": "dft", "known_error": "In our tests on 11 semiconductors with no atom heavier than tellurium, r²SCAN's split-off energies were typically 5% under the measured ones (in Carrier and Wei, arXiv:cond-mat/0403409), while its gaps are usually too narrow, and its spin splittings have had only one test against measurement (Sakano et al., arXiv:1205.3005)."}, "notes": ["The bands, and so the gap, were made self-consistent with spin–orbit coupling, with no atom moved.", "The crystal has an inversion, which with time reversal keeps every level twofold, so no band's spins are split.", "Coordinates of k are in the reciprocal axes of the conventional cell.", "The remaining notes are on the crystal's structure and ground state.", "Without spin–orbit coupling, the gap in r²SCAN of a halide of Tl or Pb is typically about 10% too narrow.", "With spin–orbit coupling a gap in r²SCAN is usually too narrow, so it needn't be nearer the real one than the gap without."], "values": {"r²SCAN_gap_without_the_coupling_eV": 4.25, "r²SCAN_gap_with_the_coupling_eV": 3.65, "valence_top_at": "near k = (0.58, 0, 0)", "conduction_bottom_at": "zone-boundary point k = (0, 1, 0)", "valence_spin_splitting_meV": 0, "valence_spin_splitting_coefficient_α_eV_Å": 0, "conduction_spin_splitting_meV": 0, "conduction_spin_splitting_coefficient_α_eV_Å": 0}, "structure": {"cell": {"a": 5.602, "b": 12.415, "c": 5.464}, "sites": [["Li", "4c", 0, 0.023, 0.25], ["Pb", "4c", 0, 0.3822, 0.25], ["Br", "4c", 0, 0.7554, 0.25], ["F", "8e", 0.2387, 0, 0]], "relaxed_in": "r²SCAN", "starting_structure": "a calculated one from the Open Quantum Materials Database"}, "ground_state": {"method": "r²SCAN", "program": "dft", "energy_above_hull_meV_per_atom": 57, "magnetic_order": "none"}, "notes_on_the_results": {"notes": ["Without the coupling, the conduction edge at the zone-boundary point k = (0, 1, 0) has three levels within 891 meV. With it, the second pair of levels there lies 877 meV higher than the first, and the third 1.31 eV higher. The closest fit to one threefold level has a split-off energy of 837 meV. That doesn't count as a value, since levels so far apart may be unrelated, and fit by chance.", "Without the coupling, the valence edge isn't a threefold level that lies clear of the other bands, so it gets no split-off energy."]}, "run_times": {"this_property": ["r²SCAN+SOC single point with band energies (10 atoms, 48 k-points, with a search for the band edges over many further k-points): 17 s on 16 vCPUs (Intel Xeon)."]}}